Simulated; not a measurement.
{"formula": "FeB", "space_group": "Pnma", "property": "the elastic constants, and the bulk, shear and Young's moduli, in a hybrid", "method": {"name": "small strains in a hybrid, starting from the crystal as relaxed in B3LYP", "program": "dft", "run_in": "B3LYP", "by_quantity": ["bulk modulus: B3LYP, Hill's mean"], "in_general": "The crystal is strained slightly along each independent direction, in the hybrid that relaxed it and its own magnetic order. Each cell's atoms are relaxed on a coarse k-mesh, and r²SCAN's change of stress on a fine one corrects for that, except in a magnetic or correlated insulator, or where a strain nearly closes r²SCAN's gap. The moduli are Hill's means at 0 K. The DFT code relaxes the crystal and each strained cell's atoms, and gives the stresses. Our own scripts combine them and fit the constants.", "caveats": ["Those differ slightly, which adds to the error of any difference between the runs, and can by itself fail a check."]}, "caution": "Some of these results are doubtful; see the notes after them.", "values": {"bulk_modulus_in_GPa": 142, "shear_modulus_in_GPa": 117, "Young's_modulus_in_GPa": 275}, "structure": {"cell": {"a": 5.722, "b": 2.973, "c": 4.261}, "sites": [["Fe", "4c", 0.168, 0.25, 0.1131], ["B", "4c", 0.0276, 0.25, 0.5867]], "relaxed_in": "B3LYP", "starting_structure": "a measured one from the Crystallography Open Database"}, "notes_on_the_results": {"notes": ["The DFT code strained the relaxed crystal in B3LYP. Its largest moment is 2.88 μB. Its stresses are corrected for a coarse k-mesh by runs of r²SCAN. r²SCAN has next to no gap there, so that correction is rough. With unscreened exchange a metal's shear constants may be further off. HSE06 is poor for d metals. In a magnetic alloy or element, B3LYP has several states of the d orbitals, and one of lower symmetry may lie below this one. In our tests in HSE06 one did in four of eight such metals, by 0.04 to 0.21 eV per atom.", "Elastic constants in GPa (atoms relaxed under strains of about 2%, x along a and y in the plane of a and b): C₁₁ = 250, C₁₂ = 49.7, C₁₃ = 67.9, C₂₂ = 494, C₂₃ = 44.5, C₃₃ = 254, C₄₄ = 114, C₅₅ = 103, C₆₆ = 108.", "A polycrystal, by Hill's mean: bulk modulus 142 GPa, shear modulus 117 GPa, Young's modulus 275 GPa, Poisson's ratio 0.18.", "With 256 k-points on the coarse mesh in place of 216, the bulk and shear moduli are 151 and 120 GPa, and single strains' stiffnesses move by up to 14%.", "Held at the hybrid's lattice and not its own, and with its atoms relaxed, r²SCAN gives a bulk modulus of 124 GPa and a shear modulus of 118 GPa."], "on_the_method": {"caveats": ["The DFT code strained the relaxed crystal in B3LYP. Its largest moment is 2.88 μB. Its stresses are corrected for a coarse k-mesh by runs of r²SCAN.", "With 256 k-points on the coarse mesh in place of 216, the bulk and shear moduli are 151 and 120 GPa, and single strains' stiffnesses move by up to 14%.", "r²SCAN has next to no gap there, so that correction is rough. With unscreened exchange a metal's shear constants may be further off. HSE06 is poor for d metals. In a magnetic alloy or element, B3LYP has several states of the d orbitals, and one of lower symmetry may lie below this one. In our tests in HSE06 one did in four of eight such metals, by 0.04 to 0.21 eV per atom."]}}, "run_times": {"this_calculation": ["r²SCAN relaxation in a fixed cell for the elastic constants, 7 runs (8 atoms, 4,416 k-points, spin-polarised): from 4.8 min to 16 min (both of those: 7 steps) on 16 vCPUs, summing to 68 min.", "B3LYP relaxation in a fixed cell for the elastic constants, 7 runs (8 atoms, 216 k-points, spin-polarised): from 5.3 min (5 steps) to 11 min (6 steps) on 16 vCPUs, summing to 50 min.", "r²SCAN single point for the elastic constants, 13 runs (8 atoms, spin-polarised): from 12 s (216 k-points) to 16 s (256 k-points) on 4 vCPUs, summing to 3.0 min.", "r²SCAN single point for the elastic constants, 7 runs (8 atoms, 4,416 k-points, spin-polarised): 55 s to 3.3 min each on 16 vCPUs, summing to 12 min.", "B3LYP single point for the elastic constants, 6 runs (8 atoms, 256 k-points, spin-polarised): 1.8 to 8.2 min each on 16 vCPUs (AMD EPYC), summing to 20 min.", "Together these used 40 vCPU-hours."]}}